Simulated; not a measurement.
{"formula": "Mg4PdPt2Au", "space_group": "R-3m", "property": "electric field gradients and quadrupole couplings", "method": {"name": "r²SCAN", "program": "our DFT code", "known_error": "These runs use's own PAW data, which differ from the ground state's."}, "notes": ["The gradients are for atoms at rest. Vzz is the tensor's principal value of largest size. A coupling is the size of eQVzz/h, for the isotope's tabulated quadrupole moment Q (Stone, IAEA, INDC(NDS)-0833, 2021). A site's number counts its element's sites in the structure's order.", "Spin–orbit coupling is left out, which can move the gradients at and beside Pt and Au. In our tests it moved some heavy elements' by next to nothing, and Bi's in Bi₂Se₃ by over half."], "caution": "Some of these results are doubtful; see the notes after them.", "structure": {"cell": {"a": 4.491, "c": 22.006}, "sites": [["Mg", "6c", 0, 0, 0.1234], ["Mg", "6c", 0, 0, 0.3735], ["Pd", "3a", 0, 0, 0], ["Pt", "6c", 0, 0, 0.2503], ["Au", "3b", 0, 0, 0.5]], "relaxed_in": "r²SCAN", "starting_structure": "a calculated one from the Alexandria database"}, "values": {"sites": {"Mg1": {"Vzz_1e21_V_per_m2": 0.02}, "Mg2": {"Vzz_1e21_V_per_m2": -0.01}, "Pd": {"Vzz_1e21_V_per_m2": -0.24, "asymmetry": 0.0, "isotope": "105Pd", "quadrupole_coupling_size_MHz": 3.88, "highest_NQR_line_MHz": 1.16}, "Pt": {"Vzz_1e21_V_per_m2": null}, "Au": {"Vzz_1e21_V_per_m2": 1.03, "asymmetry": 0.0, "Vzz_axis": "along c (towards a neighbouring Mg)", "isotope": "197Au", "quadrupole_coupling_size_MHz": 13.6, "highest_NQR_line_MHz": 6.8}}}, "ground_state": {"method": "r²SCAN", "program": "our DFT code", "energy_above_hull_meV_per_atom": 20, "magnetic_order": "none"}, "notes_on_the_results": {"notes": ["In 10²¹ V/m², Vzz comes out as −0.05 (asymmetry 0.00) at Pt. That isn't given as a value, since it changes much with the k-points.", "At Au, a coarser mesh of k-points changes the gradient by 12%.", "By Löwdin's projections in our DFT code, Au's d orbitals hold 9.82 electrons, and dxy + dx²−y² − (dxz + dyz)/2 − dz² is 0.00, with z along the axis of Vzz. These counts move charge from anions to cations, so they compare only between sites with like neighbours, and to about 0.03 electron. A positive imbalance makes Vzz more positive, but uneven p orbitals, which aren't counted, often outweigh it.", "The gradient at Pd is what is left of large parts that cancel. In our repeats of gradients over 0.3 × 10²¹ V/m² that passed our other checks, our DFT code's and VASP's sizes differed by over a quarter at 3 of 36 sites of Pd.", "The gradient at Au is less sure than the known error says. Those of linear gold(I) were 11 to 38% too small, and those of square-planar gold(III) up to 1.9 mm/s off, most of all where the measured one is near zero.", "At Mg1, Mg2 and Pd, a coarser mesh of k-points may change the gradient by up to a quarter, or by 0.04 × 10²¹ V/m² where it is small.", "At Mg1 the asymmetry comes out as 0.00, and 25Mg's coupling and highest NQR line as 0.102 and 0.031 MHz. Only Vzz is given as a value, and it shows only that the gradient is near zero, since in a metal so small a one may be mostly the k-mesh's noise.", "At Mg2 the asymmetry comes out as 0.00, and 25Mg's coupling and highest NQR line as 0.026 and 0.008 MHz. Only Vzz is given as a value, and it shows only that the gradient is near zero, since in a metal so small a one may be mostly the k-mesh's noise."]}, "run_times": {"this_property": ["Our DFT code, r²SCAN single point with electric field gradients (8 atoms, 2,916 k-points): 66 s on 4 vCPUs (Intel Xeon).", "Our DFT code, r²SCAN single point with electric field gradients on a coarser k-mesh as a check (8 atoms, 1,372 k-points): 46 s on 4 vCPUs (Intel Xeon).", "Our DFT code, r²SCAN single point (8 atoms, 864 k-points): 29 s on 4 vCPUs (AMD EPYC).", "Together these used 9.4 vCPU-minutes."]}}